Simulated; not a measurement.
{"formula": "Ta4Nb3Zn", "space_group": "P4/mmm", "property": "electric field gradients and quadrupole couplings", "method": {"name": "r²SCAN", "program": "dft", "known_error": "In our tests on 74 crystals, 83 quadrupole couplings of various elements lay typically 10% from the measured ones, and within 25% four times in five, though small ones can be far off."}, "notes": ["The gradients are for atoms at rest. Vzz is the tensor's principal value of largest size. A coupling is the size of eQVzz/h, for the isotope's tabulated quadrupole moment Q (Stone, IAEA, INDC(NDS)-0833, 2021). A site's number counts its element's sites in the structure's order.", "Spin–orbit coupling is left out, which can move the gradients at and beside Ta. In our tests it moved some heavy elements' by next to nothing, and Bi's in Bi₂Se₃ by over half."], "caution": "Some of these results are doubtful; see the notes after them.", "structure": {"cell": {"a": 3.333, "c": 12.594}, "sites": [["Ta", "2g", 0, 0, 0.1311], ["Ta", "2g", 0, 0, 0.3835], ["Nb", "1c", 0.5, 0.5, 0], ["Nb", "2h", 0.5, 0.5, 0.2591], ["Zn", "1d", 0.5, 0.5, 0.5]], "relaxed_in": "r²SCAN", "starting_structure": "a calculated one from the Alexandria database"}, "values": {"sites": {"Ta1": {"Vzz_1e21_V_per_m2": 0.4, "asymmetry": 0.0, "isotope": "181Ta", "quadrupole_coupling_size_MHz": 30.6, "highest_NQR_line_MHz": 6.56}, "Ta2": {"Vzz_1e21_V_per_m2": 4.08, "asymmetry": 0.0, "isotope": "181Ta", "quadrupole_coupling_size_MHz": 313, "highest_NQR_line_MHz": 67.0}, "Nb1": {"Vzz_1e21_V_per_m2": -1.6, "asymmetry": 0.0, "Vzz_axis": "along c", "isotope": "93Nb", "quadrupole_coupling_size_MHz": 12.4, "highest_NQR_line_MHz": 2.06}, "Nb2": {"Vzz_1e21_V_per_m2": 2.71, "asymmetry": 0.0, "Vzz_axis": "along c (towards a neighbouring Zn)", "isotope": "93Nb", "quadrupole_coupling_size_MHz": 21.0, "highest_NQR_line_MHz": 3.5}, "Zn": {"Vzz_1e21_V_per_m2": -1.17, "asymmetry": 0.0, "isotope": "67Zn", "quadrupole_coupling_size_MHz": 3.47, "highest_NQR_line_MHz": 1.04}}}, "ground_state": {"method": "r²SCAN", "program": "dft", "energy_above_hull_meV_per_atom": 54, "magnetic_order": "none"}, "notes_on_the_results": {"notes": ["By Löwdin's projections, Nb1's d orbitals hold 4.41 electrons, and dxy + dx²−y² − (dxz + dyz)/2 − dz² is −0.02, with z along the axis of Vzz; Nb2's d orbitals hold 4.46 electrons, and dxy + dx²−y² − (dxz + dyz)/2 − dz² is 0.00, with z along the axis of Vzz. These counts move charge from anions to cations, so they compare only between sites with like neighbours, and to about 0.03 electron. A positive imbalance makes Vzz more positive, but uneven p orbitals, which aren't counted, often outweigh it.", "At Ta1, Ta2 and Zn, a coarser mesh of k-points may change the gradient by up to a quarter, or by 0.04 × 10²¹ V/m² where it is small."]}, "run_times": {"this_property": ["r²SCAN single point with electric field gradients (8 atoms, 2,890 k-points): 14 s on 16 vCPUs (AMD EPYC).", "r²SCAN single point with electric field gradients (8 atoms, 1,350 k-points): 28 s on 4 vCPUs (AMD EPYC).", "r²SCAN single point (8 atoms, 676 k-points): 25 s on 4 vCPUs (AMD EPYC).", "Together these used 7.3 vCPU-minutes."]}}